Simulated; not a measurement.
{"formula": "Sm2HfS5", "space_group": "Pnma", "property": "Bader charges", "method": {"name": "r²SCAN, with Bader's analysis of the density", "program": "our DFT code", "known_error": "In our tests on ten compounds of lanthanides with 4f in the core, our DFT code's charge on the lanthanide was 0.03 to 0.08 e higher than VASP's, and no other element's differed by more."}, "notes": ["Sites are numbered by element in the order of the structure's list, and are given only where an element's atoms differ by 0.05 e or more.", "A Bader charge is not an oxidation state: in a salt it's usually smaller, and in an alloy it also counts how the atoms share the space.", "Our own script averages the atoms' charges, and gives any maximum of the density on a bond between two like atoms of a non-metal or metalloid to those atoms.", "The values leave out spin–orbit coupling.", "The remaining notes are on the crystal's structure and ground state.", "Sm is calculated as trivalent, with its 4f electrons held in the core, so their moment and levels are left out. Its PAW file is pslibrary's, regenerated with an added f projector that was set by agreement with VASP.", "Sm's empty 4f level may really lie below the conduction band, and narrow the gap.", "The gap in r²SCAN is typically 20 to 30% too narrow, by our tests.", "The ground state's values with spin–orbit coupling are our DFT code's without it, plus the changes that VASP finds in r²SCAN, since our DFT code can't add it with our PAW files that hold 4f electrons in the core."], "values": {"mean_charges_e": {"Sm": 1.95, "Hf": 2.26, "S": -1.23}, "charges_of_unlike_sites_e": {"S1": -1.27, "S2": -1.27, "S3": -1.24, "S4": -1.19}, "mean_basin_volumes_Å3": {"Sm": 17.1, "Hf": 12.2, "S": 24.2}}, "structure": {"cell": {"a": 11.586, "b": 7.88, "c": 7.331}, "sites": [["Sm", "8d", 0.177, 0.0017, 0.0301], ["Hf", "4c", 0.4935, 0.25, 0.0735], ["S", "4c", 0.206, 0.25, 0.318], ["S", "4c", 0.3175, 0.25, 0.8396], ["S", "4c", 0.4956, 0.25, 0.444], ["S", "8d", 0.0881, 0.0352, 0.6631]], "relaxed_in": "r²SCAN", "starting_structure": "a calculated one from the Materials Project"}, "ground_state": {"method": "r²SCAN", "program": "our DFT code", "energy_above_hull_meV_per_atom": 0, "magnetic_order_without_4f_moments": "none"}, "run_times": {"this_property": ["Our DFT code, r²SCAN single point with Bader charges (32 atoms, 72 k-points): 34 s on 16 vCPUs (AMD EPYC)."]}}